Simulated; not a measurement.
{"formula": "LaY3Mg", "space_group": "C2/m", "property": "altermagnetism and spin splitting", "method": {"name": "r²SCAN", "program": "dft", "known_error": "Its classing of a given order agreed with a second analysis for all 137 antiferromagnets in our tests, so it is as sure as the calculated order and structure."}, "notes": ["The remaining notes are on the crystal's structure and ground state.", "r²SCAN can give a metal moments that are too large, or that the real one lacks, and can choose the wrong order."], "structure": {"cell": {"a": 13.328, "b": 3.788, "c": 12.9, "beta": 93.27}, "sites": [["La", "4i", 0.2344, 0, 0.2523], ["Y", "4i", 0.0347, 0, 0.6871], ["Y", "4i", 0.1443, 0, 0.9514], ["Y", "4i", 0.3641, 0, 0.5208], ["Mg", "4i", 0.4512, 0, 0.873]], "relaxed_in": "r²SCAN", "starting_structure": "a calculated one from the Alexandria database"}, "values": {"is_altermagnet": false, "largest_spin_moment_within_a_sphere_μB": 0.32}, "ground_state": {"method": "r²SCAN", "program": "dft", "energy_above_hull_meV_per_atom": 31, "magnetic_order": "antiferromagnetic"}, "notes_on_the_results": {"notes": ["In the calculated order, spins are parallel out to 3.60 Å, and opposed in all of the Y3–Y3 pairs at 3.69 Å and in none at 3.79 Å. That leaves out the Y atoms with smaller moments. An element's sites are numbered as they come in the structure. The real crystal's pattern can be another.", "It isn't an altermagnet, since a translation takes one spin's atoms to the other's, which makes the two spins' bands the same at every k-point. None of the orders that were searched is one."]}}